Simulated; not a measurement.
{"formula": "Y2PtZn", "space_group": "Amm2", "property": "electric field gradients and quadrupole couplings", "method": {"name": "r²SCAN", "program": "dft", "known_error": "These runs use's own PAW data, which differ from the ground state's."}, "notes": ["The gradients are for atoms at rest. Vzz is the tensor's principal value of largest size. A coupling is the size of eQVzz/h, for the isotope's tabulated quadrupole moment Q (Stone, IAEA, INDC(NDS)-0833, 2021). A site's number counts its element's sites in the structure's order.", "Spin–orbit coupling is left out, which can move the gradients at and beside Pt. In our tests it moved some heavy elements' by next to nothing, and Bi's in Bi₂Se₃ by over half.", "We haven't compared a gradient at Pt with measurement, so the known error doesn't cover it."], "caution": "Some of these results are doubtful; see the notes after them.", "structure": {"cell": {"a": 4.439, "b": 3.831, "c": 10.67}, "sites": [["Y", "2a", 0, 0, 0], ["Y", "2b", 0.5, 0, 0.2794], ["Pt", "2a", 0, 0, 0.7133], ["Zn", "2b", 0.5, 0, 0.5646]], "relaxed_in": "r²SCAN", "starting_structure": "a calculated one from the Alexandria database"}, "values": {"sites": {"Y1": {"Vzz_1e21_V_per_m2": -1.93, "asymmetry": 0.54}, "Y2": {"Vzz_1e21_V_per_m2": 3.74, "asymmetry": 0.14}, "Pt": {"Vzz_1e21_V_per_m2": 22.0, "asymmetry": 0.66, "Vzz_axis": "along b"}, "Zn": {"Vzz_1e21_V_per_m2": 4.3, "asymmetry": 0.52, "isotope": "67Zn", "quadrupole_coupling_size_MHz": 12.7, "highest_NQR_line_MHz": 3.63}}}, "ground_state": {"method": "r²SCAN", "program": "dft", "energy_above_hull_meV_per_atom": 14, "magnetic_order": "none"}, "notes_on_the_results": {"notes": ["By Löwdin's projections in the DFT code, Pt's d orbitals hold 9.07 electrons, and dxy + dx²−y² − (dxz + dyz)/2 − dz² is −0.04, with z along the axis of Vzz. These counts move charge from anions to cations, so they compare only between sites with like neighbours, and to about 0.03 electron. A positive imbalance makes Vzz more positive, but uneven p orbitals, which aren't counted, often outweigh it.", "The gradient at Pt is what is left of large parts that cancel.", "At Y1, Y2 and Zn, a coarser mesh of k-points may change the gradient by up to a quarter, or by 0.04 × 10²¹ V/m² where it is small.", "The remaining notes are on the crystal's structure and ground state.", "The crystal lies 14 meV per atom above another structure of this formula, one from Alexandria in space group P2_1/m."]}, "run_times": {"this_property": ["r²SCAN single point with electric field gradients (4 atoms, 11,232 k-points): 2.3 min on 4 vCPUs (Intel Xeon).", "r²SCAN single point with electric field gradients on a coarser k-mesh as a check (4 atoms, 4,680 k-points): 2.2 min on 4 vCPUs (Intel Xeon).", "r²SCAN single point (4 atoms, 2,352 k-points): 43 s on 4 vCPUs (AMD EPYC).", "Together these used 21 vCPU-minutes."]}}